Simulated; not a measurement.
{"reaction": "LaMeCl2 → LaCl2 + Me", "what": "Loss of Me from dichloro(methyl)lanthanum as a radical, in the gas", "ligands": {"Me": "methyl"}, "about": "Each species is calculated as one uncharged molecule in vacuum, in its lowest form found, whatever its form in a real solid, liquid or vapour. Molecules are chosen to fill series, and some have never been made.", "series": ["Loss of Me from MMeCl2 as a radical, in the gas", "Loss of X from LaCl2X as a radical, in the gas", "Loss of Me from LaMeZ2 as a radical, in the gas"], "method": {"program": "The DFT code, in Gaussian basis sets, with all electrons and scalar relativity (X2C).", "structures": "Shapes, conformers and spins were searched with the learned potential OrbMol-v2. The lowest few of each spin were then relaxed in PBE0-D3(BJ), which also gave the harmonic vibrations. That used x2c-TZVPPall on C and H, and the energies' basis on other atoms.", "energies": "Single points on those structures, each with a search for lower electronic states, in x2c-TZVPPall (quadruple zeta from K on) with added diffuse functions, and with no counterpoise correction. Open shells are unrestricted, and so is a singlet where that lowers it. Each species has the spin that is lowest in ωB97M-V, which is the main method. ωB97M(2) is a double hybrid. Its second-order term can fail badly for a partly filled d shell, above all in the first row.", "CCSD(T)": "On restricted Hartree–Fock orbitals, in x2c-TZVPPall, plus MP2's change on going to x2c-QZVPPall with added diffuse functions. Hf to Hg instead have cc-pwCVTZ-PP and cc-pwCVQZ-PP, with core potentials. The valence is correlated, with any shells just under it, and the rest is frozen. It isn't extrapolated to a complete basis.", "thermal_terms": "An ideal gas at 1 bar, of rigid rotors with PBE0-D3(BJ)'s unscaled harmonic vibrations. The entropy of modes under about 100 cm⁻¹ is damped by Grimme's formula. Only one conformer counts, so entropies and free energies of floppy molecules are rough. All the methods share these terms, and the spin–orbit shift.", "charges_and_bond_orders": "Intrinsic charges and spin populations come from the DFT code's own form of intrinsic atomic orbitals, and bond orders are Wiberg–Mayer indices in similar orbitals.", "spin_orbit_coupling": "Its shift is that of self-consistent two-component PBE0, in a triple-zeta basis with spin–orbit core potentials on heavy atoms. A light degenerate radical has its first-order lowering instead, and a free F, Cl or Br atom has its hydride's shift plus that lowering (an atom's from the DFT code's built-in PBE atom)."}, "check_against_measurements": "This reaction counts as unchecked, as the check had too few cases like it. On 30 measured transition metals' bond enthalpies (nearly all to F, Cl or methyl, and none of them to Zr or Hf), ωB97M-V is off by a mean of 18 kJ/mol (4.8%), and passes the marks that were set beforehand.", "check_of_the_search": "Of 139 random reactions that were searched again, with 2.5 times the effort and other random starts, 0 of 263 species and 2 of 32 saddles came out over 4 kJ/mol lower. The largest fall in a barrier was 41 kJ/mol (13%). The reaction enthalpies moved by a mean of 0.1 kJ/mol (0.04%). That leaves out 1 whose repeat hadn't ended.", "products_less_reactants": {"enthalpy_at_298_K_kJ_per_mol": {"ωB97M-V": 283.7, "PBE0-D3(BJ)": 268.9, "r²SCAN-D4": 256.7, "ωB97M(2)": 271.6, "CCSD(T)": 269.0}, "agreement": "The 5 values agree on its sign. They span 27 kJ/mol, or 10% of ωB97M-V's.", "its_parts_kJ_per_mol": {"ωB97M-V electronic energy": 290.1, "spin–orbit shift": 0.1, "PBE0-D3(BJ) zero-point energy": -7.6, "heating to 298 K": 1.1}, "PBE0-D3(BJ)_entropy_at_298_K_J_per_mol_K": 126, "ωB97M-V_Gibbs_energy_at_1_bar_kJ_per_mol": {"298 K": 246, "500 K": 218, "700 K": 191}, "D3(BJ)_dispersion's_part_of_PBE0's_value_kJ_per_mol": 3.6}, "the_broken_bond_in_PBE0-D3(BJ)": {"ligand": "Me", "distances_Å": {"La–C": 2.421}, "bond_order": 0.9, "relaxed_force_constant_N_per_m": 133, "ligand's_intrinsic_charge_e": -0.39, "ligand's_Bader_charge_e": -0.59, "electronic_energy_to_part_the_unrelaxed_fragments_kJ_per_mol": 317, "their_relaxation_afterwards_kJ_per_mol": {"the rest": -2, "the ligand": -41}}, "ceilings_on_the_rate": {"method": "A rough ceiling, as no path was searched: the equilibrium constant, times the rate at which the two products would rejoin if every collision of hard spheres 5 Å across did so, and at most kT/h. A barrier to rejoining, a change of spin or the need to line up makes the real rate lower, perhaps by powers of ten. It's the forward rate alone, in the high-pressure limit, so a small molecule at a reactor's pressure can be far slower, and a surface far faster. The rates aren't checked against measurements, and an error of 10 kJ/mol changes one 8-fold at 300 °C. The methods share their entropies, whose error can be tenfold too, and isn't in the spread.", "200 °C": {"log10_of_the_rate_per_s": {"ωB97M-V": -14.5, "PBE0-D3(BJ)": -12.9, "r²SCAN-D4": -11.5, "ωB97M(2)": -13.2, "CCSD(T)": -12.9}, "spread_across_methods_in_powers_of_ten": 3.0, "in_ωB97M-V": {"set_by": "the products' parting", "ΔH_kJ_per_mol": 282, "log10_of_the_prefactor_of_exp(−ΔH/RT)_per_s": 16.6}}, "300 °C": {"log10_of_the_rate_per_s": {"ωB97M-V": -9.0, "PBE0-D3(BJ)": -7.7, "r²SCAN-D4": -6.6, "ωB97M(2)": -7.9, "CCSD(T)": -7.7}, "spread_across_methods_in_powers_of_ten": 2.5, "in_ωB97M-V": {"set_by": "the products' parting", "ΔH_kJ_per_mol": 281, "log10_of_the_prefactor_of_exp(−ΔH/RT)_per_s": 16.6}}, "400 °C": {"log10_of_the_rate_per_s": {"ωB97M-V": -5.2, "PBE0-D3(BJ)": -4.0, "r²SCAN-D4": -3.1, "ωB97M(2)": -4.2, "CCSD(T)": -4.0}, "spread_across_methods_in_powers_of_ten": 2.1, "in_ωB97M-V": {"set_by": "the products' parting", "ΔH_kJ_per_mol": 280, "log10_of_the_prefactor_of_exp(−ΔH/RT)_per_s": 16.5}}}, "species": [{"species": "LaMeCl2", "name": "dichloro(methyl)lanthanum", "formula": "CH3Cl2La", "spin": "singlet", "starts_relaxed": {"by the learned potential": 24, "by DFT, until clearly higher": 3}, "in_PBE0-D3(BJ)": {"bonds_to_the_centre": [{"ligand": "Me", "count": 1, "distances_Å": {"La–C": 2.421}, "bond_order": 0.9, "relaxed_force_constant_N_per_m": 133, "ligand's_intrinsic_charge_e": -0.39}, {"ligand": "Cl", "count": 2, "distances_Å": {"La–Cl": 2.588}, "bond_order": 0.99, "relaxed_force_constant_N_per_m": 152, "ligand's_intrinsic_charge_e": -0.42}], "angles_degrees": {"C–La–Cl": [110, 111], "Cl–La–Cl": [120]}, "centre's_charge_e": {"intrinsic": 1.22, "Bader": 2.03}, "dipole_moment_D": 4.47, "highest_filled_level_eV": -6.91, "orbital_gap_eV": 4.73, "zero_point_energy_kJ_per_mol": 90.0, "entropy_at_298_K_J_per_mol_K": 386, "strongest_harmonic_infrared_bands_[cm⁻¹,km/mol]": [[309, 175], [391, 53], [420, 91], [1139, 16], [3060, 22]], "atoms_Å": "La 0.000 0.000 0.000; C -0.039 -1.549 -1.860; H -0.798 -1.299 -2.611; H 0.926 -1.616 -2.377; H -0.275 -2.562 -1.500; Cl 2.397 0.900 0.377; Cl -2.005 1.632 -0.129"}}, {"species": "LaCl2", "name": "lanthanum dichloride", "formula": "Cl2La", "spin": "doublet", "⟨S²⟩_in_ωB97M-V": 0.751, "starts_relaxed": {"by the learned potential": 8, "by DFT, until clearly higher": 3}, "in_PBE0-D3(BJ)": {"bonds_to_the_centre": [{"ligand": "Cl", "count": 2, "distances_Å": {"La–Cl": 2.543}, "bond_order": 1.11, "relaxed_force_constant_N_per_m": 169, "ligand's_intrinsic_charge_e": -0.36}], "angles_degrees": {"Cl–La–Cl": [116]}, "centre's_charge_e": {"intrinsic": 0.72, "Bader": 1.41}, "centre's_intrinsic_spin_population": 1.02, "dipole_moment_D": 4.86, "highest_filled_level_eV": -4.35, "orbital_gap_eV": 2.19, "zero_point_energy_kJ_per_mol": 4.2, "entropy_at_298_K_J_per_mol_K": 317, "strongest_harmonic_infrared_bands_[cm⁻¹,km/mol]": [[323, 160]], "atoms_Å": "La 0.000 0.000 0.000; Cl -2.368 -0.686 0.623; Cl 1.252 -1.591 -1.539"}}, {"species": "Me", "name": "methyl radical", "formula": "CH3", "smiles": "[CH3]", "spin": "doublet", "⟨S²⟩_in_ωB97M-V": 0.753}], "run_times": ["search over shapes, conformers and spins, with the learned potential OrbMol-v2, 3 runs (3 to 7 atoms): 11 to 30 s each on 4 vCPUs (AMD EPYC).", "PBE0-D3(BJ) relaxations and vibrations, in the DFT code, 3 runs (3 to 7 atoms): 14 to 497 s each on 4 vCPUs (AMD EPYC, Intel Xeon).", "single points in four functionals, with PBE0's charges and bond orders, in the DFT code, 3 runs (3 to 7 atoms): 15 to 153 s each on 4 vCPUs (AMD EPYC).", "PBE0 single points without and with spin–orbit coupling, in the DFT code, 3 runs (3 to 7 atoms): 3 to 23 s each on 4 vCPUs (AMD EPYC).", "CCSD(T) in a triple-zeta basis, and MP2 in a quadruple-zeta one, in the DFT code (7 atoms): 37 s on 16 vCPUs (AMD EPYC).", "CCSD(T) in a triple-zeta basis, and MP2 in a quadruple-zeta one, in the DFT code (3 atoms): 99 s on 8 vCPUs (AMD EPYC).", "CCSD(T) in a triple-zeta basis, and MP2 in a quadruple-zeta one, in the DFT code (4 atoms): 4 s on 4 vCPUs (AMD EPYC).", "PBE0-D3(BJ) single points of the two unrelaxed fragments, in the DFT code (3 atoms): 15 s on 4 vCPUs (AMD EPYC)."]}